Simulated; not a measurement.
{"material": "amorphous Al₀.₉Ga₀.₁O₁.₅ on 4H-SiC", "family": "amorphous insulators on GaN and silicon carbide", "design": {"channel": "4H-SiC", "host": "Al", "guest": "Ga", "share": 0.1, "nitrogen": 0}, "what": "one periodic stack of amorphous Al₀.₉Ga₀.₁O₁.₅ and 4H-SiC(0001), with two interfaces", "formula": "Al41Ga5C120H24O81Si120", "method": "Quenched from the melt with the learned potential PET-MAD, and partly relaxed in r²SCAN with the channel's inner planes held. The barriers use this stack's line-up, HSE06 edges for the channel, and dielectric-dependent PBE0 edges for the vibrating glass. The channel is two mirrored halves, whose backs are capped with hydrogen and face each other across a gap.", "check_against_measurements": {"summary": "Barriers for holes were compared with 18 photoemission values from three groups, mostly of simple oxides on GaN. A change of insulator within one group's values was 0.63 eV off, against 1.03 eV for predicting no change, but among the metal oxides alone it was hardly better than predicting no change. Barriers for electrons failed the same check (1.6 eV off, no better than no change), and oxynitrides, the interface's own dipole and the other properties are unchecked.", "properties": {"barrier for holes": {"bar": "missed, with an error in a change of 0.63 eV, where 0.5 was allowed and predicting no change gives 1.03", "least_change_taken_as_resolved": "0.65 eV"}}, "failed": {"barrier for electrons": "an error in a change of 1.63 eV, against a bar of 0.50 and 1.60 for predicting no change"}}, "caveats": ["The hybrid's gaps of these glasses can miss those of real films by about 2 eV either way. Silica's is 9.9 eV against a measured 8.9 (Afanas'ev and Stesmans, 2000), and MgO's barriers on GaN are 2.3 eV for holes and 0.1 for electrons, against a measured 1.2 and 2.8 (Supardan and colleagues, 2019)."], "caution": "Some of these results are doubtful; see the notes after them.", "against_photoemission": "This very pair wasn't compared. In the check's Al₂O₃ on 4H-SiC, the insulator's conduction edge over the channel's valence edge is 0.82 eV below one group's measured value, and the barrier for holes is 0.71 eV above one group's measured value. This design may miss by another amount.", "quench_ps": 14.4, "barriers_ev": {"electrons": 0.473, "holes": 3.188}, "r2scan_gap_at_one_k_point_ev": 2.171, "largest_force_left_ev_angstrom": 0.097, "structure_from_learned_potential": {"lattice_angstrom": [[9.228, 5.328, 0.0], [-9.228, 5.328, 0.0], [0.0, 0.0, 44.566]], "sites_fractional": [["Si", 0.0028, 0.511, 0.6153], ["Si", 0.1693, 0.8403, 0.6157], ["Si", 0.9999, 0.0109, 0.6158], ["Si", 0.1683, 0.34, 0.6145], ["Si", 0.3307, 0.6706, 0.6143], ["Si", 0.3289, 0.17, 0.615], ["Si", 0.4983, 0.5095, 0.6156], ["Si", 0.6702, 0.8401, 0.614], ["Si", 0.4982, 0.0088, 0.6134], ["Si", 0.6734, 0.3409, 0.6157], ["Si", 0.8307, 0.6697, 0.6154], ["Si", 0.8302, 0.1701, 0.6147], ["C", 0.167, 0.6737, 0.6003], ["C", 0.331, 0.0051, 0.6], ["C", 0.1656, 0.1726, 0.6003], ["C", 0.3328, 0.5052, 0.6001], ["C", 0.5003, 0.8388, 0.6018], ["C", 0.5017, 0.3395, 0.6034], ["C", 0.6667, 0.6712, 0.6006], ["C", 0.8341, 0.0064, 0.6002], ["C", 0.6673, 0.1733, 0.6001], ["C", 0.8352, 0.5067, 0.6007], ["C", 0.9995, 0.8396, 0.6031], ["C", 0.9993, 0.3395, 0.6023], ["Si", 0.1665, 0.6678, 0.5583], ["Si", 0.3325, 0.0006, 0.5582], ["Si", 0.1662, 0.1673, 0.5583], ["Si", 0.3332, 0.5006, 0.5582], ["Si", 0.5, 0.834, 0.5587], ["Si", 0.5004, 0.3344, 0.5594], ["Si", 0.6666, 0.667, 0.5584], ["Si", 0.8337, 0.0011, 0.5582], ["Si", 0.6669, 0.1681, 0.5581], ["Si", 0.8336, 0.501, 0.5585], ["Si", 0.9999, 0.8345, 0.5593], ["Si", 0.9998, 0.3344, 0.559], ["C", 0.1667, 0.5, 0.5444], ["C", 0.3333, 0.8333, 0.5444], ["C", 0.1667, 1.0, 0.5444], ["C", 0.3333, 0.3333, 0.5444], ["C", 0.5, 0.6667, 0.5444], ["C", 0.5, 0.1667, 0.5444], ["C", 0.6667, 0.5, 0.5444], ["C", 0.8333, 0.8333, 0.5444], ["C", 0.6667, 1.0, 0.5444], ["C", 0.8333, 0.3333, 0.5444], ["C", 0.0, 0.6667, 0.5444], ["C", 0.0, 0.1667, 0.5444], ["Si", 0.1667, 0.5, 0.5019], ["Si", 0.3333, 0.8333, 0.5019], ["Si", 0.1667, 1.0, 0.5019], ["Si", 0.3333, 0.3333, 0.5019], ["Si", 0.5, 0.6667, 0.5019], ["Si", 0.5, 0.1667, 0.5019], ["Si", 0.6667, 0.5, 0.5019], ["Si", 0.8333, 0.8333, 0.5019], ["Si", 0.6667, 1.0, 0.5019], ["Si", 0.8333, 0.3333, 0.5019], ["Si", 0.0, 0.6667, 0.5019], ["Si", 0.0, 0.1667, 0.5019], ["C", 0.1667, 0.6667, 0.4878], ["C", 0.3333, 0.0, 0.4878], ["C", 0.1667, 0.1667, 0.4878], ["C", 0.3333, 0.5, 0.4878], ["C", 0.5, 0.8333, 0.4878], ["C", 0.5, 0.3333, 0.4878], ["C", 0.6667, 0.6667, 0.4878], ["C", 0.8333, 0.0, 0.4878], ["C", 0.6667, 0.1667, 0.4878], ["C", 0.8333, 0.5, 0.4878], ["C", 0.0, 0.8333, 0.4878], ["C", 0.0, 0.3333, 0.4878], ["Si", 0.1667, 0.6667, 0.4454], ["Si", 0.3333, 0.0, 0.4454], ["Si", 0.1667, 0.1667, 0.4454], ["Si", 0.3333, 0.5, 0.4454], ["Si", 0.5, 0.8333, 0.4454], ["Si", 0.5, 0.3333, 0.4454], ["Si", 0.6667, 0.6667, 0.4454], ["Si", 0.8333, 0.0, 0.4454], ["Si", 0.6667, 0.1667, 0.4454], ["Si", 0.8333, 0.5, 0.4454], ["Si", 0.0, 0.8333, 0.4454], ["Si", 0.0, 0.3333, 0.4454], ["C", 1.0, 0.5, 0.4314], ["C", 0.1667, 0.8333, 0.4314], ["C", 0.0, 0.0, 0.4314], ["C", 0.1667, 0.3333, 0.4314], ["C", 0.3333, 0.6667, 0.4314], ["C", 0.3333, 0.1667, 0.4314], ["C", 0.5, 0.5, 0.4314], ["C", 0.6667, 0.8333, 0.4314], ["C", 0.5, 1.0, 0.4314], ["C", 0.6667, 0.3333, 0.4314], ["C", 0.8333, 0.6667, 0.4314], ["C", 0.8333, 0.1667, 0.4314], ["Si", 1.0, 0.5, 0.3889], ["Si", 0.1667, 0.8333, 0.3889], ["Si", 0.0, 0.0, 0.3889], ["Si", 0.1667, 0.3333, 0.3889], ["Si", 0.3333, 0.6667, 0.3889], ["Si", 0.3333, 0.1667, 0.3889], ["Si", 0.5, 0.5, 0.3889], ["Si", 0.6667, 0.8333, 0.3889], ["Si", 0.5, 1.0, 0.3889], ["Si", 0.6667, 0.3333, 0.3889], ["Si", 0.8333, 0.6667, 0.3889], ["Si", 0.8333, 0.1667, 0.3889], ["C", 0.1667, 0.6667, 0.3748], ["C", 0.3333, 0.0, 0.3748], ["C", 0.1667, 0.1667, 0.3748], ["C", 0.3333, 0.5, 0.3748], ["C", 0.5, 0.8333, 0.3748], ["C", 0.5, 0.3333, 0.3748], ["C", 0.6667, 0.6667, 0.3748], ["C", 0.8333, 0.0, 0.3748], ["C", 0.6667, 0.1667, 0.3748], ["C", 0.8333, 0.5, 0.3748], ["C", 0.0, 0.8333, 0.3748], ["C", 0.0, 0.3333, 0.3748], ["H", 0.1667, 0.6667, 0.3508], ["H", 0.3333, 0.0, 0.3508], ["H", 0.1667, 0.1667, 0.3508], ["H", 0.3333, 0.5, 0.3508], ["H", 0.5, 0.8333, 0.3508], ["H", 0.5, 0.3333, 0.3508], ["H", 0.6667, 0.6667, 0.3508], ["H", 0.8333, 0.0, 0.3508], ["H", 0.6667, 0.1667, 0.3508], ["H", 0.8333, 0.5, 0.3508], ["H", 0.0, 0.8333, 0.3508], ["H", 0.0, 0.3333, 0.3508], ["Si", 0.0008, 0.501, 0.9992], ["Si", 0.1687, 0.8354, 0.9997], ["Si", 0.9965, 0.0047, 0.9996], ["Si", 0.1677, 0.3338, 0.9991], ["Si", 0.3308, 0.6665, 0.9994], ["Si", 0.3325, 0.1694, 0.0001], ["Si", 0.4991, 0.4997, 0.9994], ["Si", 0.6678, 0.8397, 0.9991], ["Si", 0.5011, 0.0043, 0.9991], ["Si", 0.6624, 0.3312, 0.9985], ["Si", 0.8347, 0.669, 0.0077], ["Si", 0.8338, 0.1652, 0.9982], ["C", 0.1654, 0.6677, 0.0146], ["C", 0.3341, 0.003, 0.0136], ["C", 0.1663, 0.1669, 0.0142], ["C", 0.335, 0.502, 0.0138], ["C", 0.499, 0.8353, 0.013], ["C", 0.5, 0.3352, 0.0143], ["C", 0.666, 0.6688, 0.013], ["C", 0.8313, 0.0006, 0.0152], ["C", 0.6677, 0.1689, 0.0134], ["C", 0.8311, 0.4987, 0.0132], ["C", 0.0015, 0.8368, 0.0138], ["C", 0.9999, 0.3341, 0.013], ["Si", 0.167, 0.6666, 0.0564], ["Si", 0.3339, 0.0006, 0.0561], ["Si", 0.1665, 0.167, 0.0563], ["Si", 0.3332, 0.4999, 0.0561], ["Si", 0.4999, 0.8344, 0.0558], ["Si", 0.4994, 0.3331, 0.0563], ["Si", 0.6658, 0.6671, 0.0569], ["Si", 0.8329, 0.0008, 0.0565], ["Si", 0.6667, 0.1666, 0.0558], ["Si", 0.8329, 0.4987, 0.0568], ["Si", 0.001, 0.8347, 0.057], ["Si", 0.0003, 0.3332, 0.0556], ["C", 0.1667, 0.5, 0.0705], ["C", 0.3333, 0.8333, 0.0705], ["C", 0.1667, 1.0, 0.0705], ["C", 0.3333, 0.3333, 0.0705], ["C", 0.5, 0.6667, 0.0705], ["C", 0.5, 0.1667, 0.0705], ["C", 0.6667, 0.5, 0.0705], ["C", 0.8333, 0.8333, 0.0705], ["C", 0.6667, 1.0, 0.0705], ["C", 0.8333, 0.3333, 0.0705], ["C", 0.0, 0.6667, 0.0705], ["C", 0.0, 0.1667, 0.0705], ["Si", 0.1667, 0.5, 0.113], ["Si", 0.3333, 0.8333, 0.113], ["Si", 0.1667, 1.0, 0.113], ["Si", 0.3333, 0.3333, 0.113], ["Si", 0.5, 0.6667, 0.113], ["Si", 0.5, 0.1667, 0.113], ["Si", 0.6667, 0.5, 0.113], ["Si", 0.8333, 0.8333, 0.113], ["Si", 0.6667, 1.0, 0.113], ["Si", 0.8333, 0.3333, 0.113], ["Si", 0.0, 0.6667, 0.113], ["Si", 0.0, 0.1667, 0.113], ["C", 0.1667, 0.6667, 0.1271], ["C", 0.3333, 0.0, 0.1271], ["C", 0.1667, 0.1667, 0.1271], ["C", 0.3333, 0.5, 0.1271], ["C", 0.5, 0.8333, 0.1271], ["C", 0.5, 0.3333, 0.1271], ["C", 0.6667, 0.6667, 0.1271], ["C", 0.8333, 0.0, 0.1271], ["C", 0.6667, 0.1667, 0.1271], ["C", 0.8333, 0.5, 0.1271], ["C", 0.0, 0.8333, 0.1271], ["C", 0.0, 0.3333, 0.1271], ["Si", 0.1667, 0.6667, 0.1695], ["Si", 0.3333, 0.0, 0.1695], ["Si", 0.1667, 0.1667, 0.1695], ["Si", 0.3333, 0.5, 0.1695], ["Si", 0.5, 0.8333, 0.1695], ["Si", 0.5, 0.3333, 0.1695], ["Si", 0.6667, 0.6667, 0.1695], ["Si", 0.8333, 0.0, 0.1695], ["Si", 0.6667, 0.1667, 0.1695], ["Si", 0.8333, 0.5, 0.1695], ["Si", 0.0, 0.8333, 0.1695], ["Si", 0.0, 0.3333, 0.1695], ["C", 1.0, 0.5, 0.1835], ["C", 0.1667, 0.8333, 0.1835], ["C", 0.0, 0.0, 0.1835], ["C", 0.1667, 0.3333, 0.1835], ["C", 0.3333, 0.6667, 0.1835], ["C", 0.3333, 0.1667, 0.1835], ["C", 0.5, 0.5, 0.1835], ["C", 0.6667, 0.8333, 0.1835], ["C", 0.5, 1.0, 0.1835], ["C", 0.6667, 0.3333, 0.1835], ["C", 0.8333, 0.6667, 0.1835], ["C", 0.8333, 0.1667, 0.1835], ["Si", 1.0, 0.5, 0.226], ["Si", 0.1667, 0.8333, 0.226], ["Si", 0.0, 0.0, 0.226], ["Si", 0.1667, 0.3333, 0.226], ["Si", 0.3333, 0.6667, 0.226], ["Si", 0.3333, 0.1667, 0.226], ["Si", 0.5, 0.5, 0.226], ["Si", 0.6667, 0.8333, 0.226], ["Si", 0.5, 1.0, 0.226], ["Si", 0.6667, 0.3333, 0.226], ["Si", 0.8333, 0.6667, 0.226], ["Si", 0.8333, 0.1667, 0.226], ["C", 0.1667, 0.6667, 0.2401], ["C", 0.3333, 0.0, 0.2401], ["C", 0.1667, 0.1667, 0.2401], ["C", 0.3333, 0.5, 0.2401], ["C", 0.5, 0.8333, 0.2401], ["C", 0.5, 0.3333, 0.2401], ["C", 0.6667, 0.6667, 0.2401], ["C", 0.8333, 0.0, 0.2401], ["C", 0.6667, 0.1667, 0.2401], ["C", 0.8333, 0.5, 0.2401], ["C", 0.0, 0.8333, 0.2401], ["C", 0.0, 0.3333, 0.2401], ["H", 0.1667, 0.6667, 0.2642], ["H", 0.3333, 0.0, 0.2642], ["H", 0.1667, 0.1667, 0.2642], ["H", 0.3333, 0.5, 0.2642], ["H", 0.5, 0.8333, 0.2642], ["H", 0.5, 0.3333, 0.2642], ["H", 0.6667, 0.6667, 0.2642], ["H", 0.8333, 0.0, 0.2642], ["H", 0.6667, 0.1667, 0.2642], ["H", 0.8333, 0.5, 0.2642], ["H", 0.0, 0.8333, 0.2642], ["H", 0.0, 0.3333, 0.2642], ["Al", 0.8227, 0.8449, 0.7382], ["O", 0.2048, 0.9643, 0.7911], ["Al", 0.4295, 0.6393, 0.9018], ["O", 0.9713, 0.827, 0.7522], ["O", 0.5231, 0.1863, 0.6944], ["O", 0.2855, 0.3596, 0.7001], ["Al", 0.5228, 0.5623, 0.7268], ["Al", 0.0373, 0.9952, 0.7823], ["O", 0.3188, 0.6272, 0.8668], ["O", 0.5016, 0.0221, 0.9619], ["O", 0.8292, 0.1441, 0.9624], ["O", 0.6531, 0.5489, 0.6995], ["O", 0.8734, 0.5306, 0.7618], ["O", 0.9806, 0.0036, 0.9642], ["O", 0.5367, 0.9409, 0.861], ["Al", 0.5753, 0.3981, 0.8293], ["O", 0.0595, 0.3678, 0.8408], ["O", 0.5163, 0.1856, 0.8451], ["Al", 0.6519, 0.1561, 0.6718], ["O", 0.7744, 0.1654, 0.8524], ["O", 0.2297, 0.1901, 0.9091], ["Al", 0.3102, 0.2462, 0.7248], ["O", 0.0992, 0.1651, 0.8061], ["O", 0.3099, 0.6556, 0.6508], ["O", 0.7965, 0.6126, 0.9193], ["O", 0.2618, 0.8869, 0.8623], ["O", 0.4257, 0.2962, 0.8029], ["Al", 0.6678, 0.6897, 0.6743], ["Al", 0.596, 0.0603, 0.761], ["Al", 0.6113, 0.5267, 0.9293], ["O", 0.112, 0.6716, 0.9071], ["Al", 0.8507, 0.5601, 0.8015], ["O", 0.5986, 0.7848, 0.8076], ["O", 0.7086, 0.347, 0.6527], ["Al", 0.7905, 0.7589, 0.8934], ["Al", 0.7419, 0.7697, 0.8241], ["O", 0.9653, 0.1572, 0.8792], ["O", 0.184, 0.3457, 0.6514], ["Al", 0.8257, 0.0089, 0.6766], ["O", 0.495, 0.3422, 0.9176], ["O", 0.3656, 0.5642, 0.7488], ["O", 0.2206, 0.0891, 0.7027], ["Al", 0.6716, 0.2011, 0.8274], ["Al", 0.605, 0.3652, 0.7076], ["O", 0.0341, 0.695, 0.8136], ["O", 0.4973, 0.0342, 0.6495], ["O", 0.6503, 0.7028, 0.7518], ["O", 0.3511, 0.7836, 0.7996], ["O", 0.6943, 0.8445, 0.6506], ["O", 0.8096, 0.6494, 0.6528], ["O", 0.999, 0.513, 0.963], ["O", 0.49, 0.3755, 0.7355], ["O", 0.8873, 0.425, 0.8848], ["Al", 0.44, 0.0409, 0.8701], ["O", 0.3006, 0.1549, 0.6512], ["O", 0.5328, 0.8823, 0.7468], ["O", 0.2376, 0.1958, 0.7614], ["O", 0.7026, 0.9995, 0.9128], ["Al", 0.3788, 0.3457, 0.8853], ["O", 0.4031, 0.7891, 0.9113], ["O", 0.6491, 0.3248, 0.9622], ["Al", 0.1944, 0.7864, 0.7901], ["O", 0.009, 0.5399, 0.6522], ["Al", 0.9225, 0.5902, 0.8971], ["Al", 0.1955, 0.5472, 0.738], ["Ga", 0.1594, 0.6696, 0.9477], ["O", 0.092, 0.0273, 0.8597], ["O", 0.1577, 0.688, 0.7548], ["Al", 0.8649, 0.5333, 0.6749], ["O", 0.7889, 0.3971, 0.7073], ["Ga", 0.511, 0.8851, 0.822], ["O", 0.3175, 0.6641, 0.9631], ["O", 0.7979, 0.849, 0.6995], ["O", 0.6057, 0.6711, 0.9076], ["O", 0.2587, 0.3237, 0.8549], ["O", 0.9105, 0.0228, 0.7571], ["O", 0.3462, 0.1857, 0.9628], ["O", 0.3082, 0.4882, 0.8049], ["O", 0.1679, 0.8324, 0.9635], ["O", 0.0095, 0.6633, 0.7003], ["O", 0.4824, 0.0797, 0.9088], ["Al", 0.2641, 0.7474, 0.8834], ["O", 0.9776, 0.1515, 0.7002], ["Al", 0.3195, 0.5154, 0.6753], ["Ga", 0.0489, 0.8499, 0.8427], ["O", 0.737, 0.3784, 0.8151], ["Al", 0.533, 0.9578, 0.9277], ["Al", 0.3095, 0.3207, 0.9407], ["O", 0.6625, 0.0142, 0.6941], ["Al", 0.3574, 0.1363, 0.7802], ["O", 0.9969, 0.0392, 0.6526], ["Al", 0.7342, 0.0039, 0.8738], ["Al", 0.5025, 0.8543, 0.7061], ["Al", 0.0823, 0.1858, 0.845], ["Al", 0.4982, 0.1987, 0.9404], ["O", 0.3417, 0.86, 0.6965], ["O", 0.5323, 0.4492, 0.8624], ["O", 0.7722, 0.19, 0.7475], ["O", 0.9246, 0.876, 0.8122], ["Al", 0.1846, 0.6989, 0.6772], ["O", 0.7448, 0.8465, 0.8606], ["O", 0.0299, 0.3771, 0.7446], ["Ga", 0.4954, 0.7214, 0.7719], ["O", 0.1866, 0.8433, 0.6526], ["O", 0.9167, 0.7212, 0.8709], ["Ga", 0.3354, 0.0279, 0.679], ["Al", 0.931, 0.3088, 0.8691], ["Al", 0.8608, 0.38, 0.7419], ["Al", 0.0578, 0.0663, 0.897], ["O", 0.8071, 0.1517, 0.6515], ["O", 0.1837, 0.3313, 0.9634], ["Al", 0.1494, 0.1846, 0.6761], ["O", 0.502, 0.4967, 0.9624], ["O", 0.4736, 0.118, 0.7577], ["Al", 0.004, 0.6921, 0.7387], ["O", 0.3392, 0.4578, 0.911], ["O", 0.9008, 0.9252, 0.9126], ["O", 0.495, 0.54, 0.6519], ["O", 0.6194, 0.061, 0.8008], ["O", 0.711, 0.5933, 0.8149], ["Al", 0.826, 0.9905, 0.9442], ["Al", 0.2489, 0.4783, 0.8415], ["Al", 0.2719, 0.3171, 0.7948], ["O", 0.6715, 0.8452, 0.9627], ["O", 0.2052, 0.5654, 0.6993], ["O", 0.4997, 0.679, 0.6975], ["Al", 0.9339, 0.1774, 0.7367]]}, "structure_after_r2scan": {"lattice_angstrom": [[9.228, 5.328, 0.0], [-9.228, 5.328, 0.0], [0.0, 0.0, 44.566]], "sites_fractional": [["Si", 0.003, 0.5066, 0.6152], ["Si", 0.1699, 0.836, 0.6159], ["Si", 0.0001, 0.0062, 0.6155], ["Si", 0.1687, 0.3355, 0.6146], ["Si", 0.3308, 0.666, 0.6143], ["Si", 0.329, 0.1658, 0.6151], ["Si", 0.4986, 0.5051, 0.6154], ["Si", 0.6706, 0.8355, 0.6141], ["Si", 0.4984, 0.0043, 0.6134], ["Si", 0.6735, 0.3367, 0.6159], ["Si", 0.831, 0.6654, 0.6154], ["Si", 0.8303, 0.1655, 0.6149], ["C", 0.1675, 0.67, 0.6003], ["C", 0.3315, 0.0016, 0.6002], ["C", 0.1659, 0.1689, 0.6002], ["C", 0.3329, 0.5014, 0.6001], ["C", 0.5007, 0.835, 0.6019], ["C", 0.5017, 0.3356, 0.6035], ["C", 0.667, 0.6674, 0.6005], ["C", 0.8341, 0.0025, 0.6002], ["C", 0.6675, 0.1695, 0.6003], ["C", 0.8353, 0.5028, 0.6007], ["C", 1.0, 0.8357, 0.6032], ["C", 0.9996, 0.3355, 0.6026], ["Si", 0.1666, 0.6673, 0.5584], ["Si", 0.3324, 1.0, 0.5583], ["Si", 0.1663, 0.1668, 0.5583], ["Si", 0.3332, 0.5, 0.5582], ["Si", 0.5, 0.8333, 0.5588], ["Si", 0.5005, 0.3337, 0.5594], ["Si", 0.6667, 0.6665, 0.5584], ["Si", 0.8336, 0.0005, 0.5583], ["Si", 0.667, 0.1675, 0.5583], ["Si", 0.8335, 0.5003, 0.5585], ["Si", 0.0, 0.8337, 0.5593], ["Si", 0.9998, 0.3336, 0.559], ["C", 0.1667, 0.5, 0.5444], ["C", 0.3333, 0.8333, 0.5444], ["C", 0.1667, 1.0, 0.5444], ["C", 0.3333, 0.3333, 0.5444], ["C", 0.5, 0.6667, 0.5444], ["C", 0.5, 0.1667, 0.5444], ["C", 0.6667, 0.5, 0.5444], ["C", 0.8333, 0.8333, 0.5444], ["C", 0.6667, 1.0, 0.5444], ["C", 0.8333, 0.3333, 0.5444], ["C", 0.0, 0.6667, 0.5444], ["C", 0.0, 0.1667, 0.5444], ["Si", 0.1667, 0.5, 0.5019], ["Si", 0.3333, 0.8333, 0.5019], ["Si", 0.1667, 1.0, 0.5019], ["Si", 0.3333, 0.3333, 0.5019], ["Si", 0.5, 0.6667, 0.5019], ["Si", 0.5, 0.1667, 0.5019], ["Si", 0.6667, 0.5, 0.5019], ["Si", 0.8333, 0.8333, 0.5019], ["Si", 0.6667, 1.0, 0.5019], ["Si", 0.8333, 0.3333, 0.5019], ["Si", 0.0, 0.6667, 0.5019], ["Si", 0.0, 0.1667, 0.5019], ["C", 0.1667, 0.6667, 0.4878], ["C", 0.3333, 0.0, 0.4878], ["C", 0.1667, 0.1667, 0.4878], ["C", 0.3333, 0.5, 0.4878], ["C", 0.5, 0.8333, 0.4878], ["C", 0.5, 0.3333, 0.4878], ["C", 0.6667, 0.6667, 0.4878], ["C", 0.8333, 0.0, 0.4878], ["C", 0.6667, 0.1667, 0.4878], ["C", 0.8333, 0.5, 0.4878], ["C", 0.0, 0.8333, 0.4878], ["C", 0.0, 0.3333, 0.4878], ["Si", 0.1667, 0.6667, 0.4454], ["Si", 0.3333, 0.0, 0.4454], ["Si", 0.1667, 0.1667, 0.4454], ["Si", 0.3333, 0.5, 0.4454], ["Si", 0.5, 0.8333, 0.4454], ["Si", 0.5, 0.3333, 0.4454], ["Si", 0.6667, 0.6667, 0.4454], ["Si", 0.8333, 0.0, 0.4454], ["Si", 0.6667, 0.1667, 0.4454], ["Si", 0.8333, 0.5, 0.4454], ["Si", 0.0, 0.8333, 0.4454], ["Si", 0.0, 0.3333, 0.4454], ["C", 1.0, 0.5, 0.4314], ["C", 0.1667, 0.8333, 0.4314], ["C", 0.0, 0.0, 0.4314], ["C", 0.1667, 0.3333, 0.4314], ["C", 0.3333, 0.6667, 0.4314], ["C", 0.3333, 0.1667, 0.4314], ["C", 0.5, 0.5, 0.4314], ["C", 0.6667, 0.8333, 0.4314], ["C", 0.5, 1.0, 0.4314], ["C", 0.6667, 0.3333, 0.4314], ["C", 0.8333, 0.6667, 0.4314], ["C", 0.8333, 0.1667, 0.4314], ["Si", 1.0, 0.5, 0.3889], ["Si", 0.1667, 0.8333, 0.3889], ["Si", 0.0, 0.0, 0.3889], ["Si", 0.1667, 0.3333, 0.3889], ["Si", 0.3333, 0.6667, 0.3889], ["Si", 0.3333, 0.1667, 0.3889], ["Si", 0.5, 0.5, 0.3889], ["Si", 0.6667, 0.8333, 0.3889], ["Si", 0.5, 1.0, 0.3889], ["Si", 0.6667, 0.3333, 0.3889], ["Si", 0.8333, 0.6667, 0.3889], ["Si", 0.8333, 0.1667, 0.3889], ["C", 0.1667, 0.6667, 0.3748], ["C", 0.3333, 0.0, 0.3748], ["C", 0.1667, 0.1667, 0.3748], ["C", 0.3333, 0.5, 0.3748], ["C", 0.5, 0.8333, 0.3748], ["C", 0.5, 0.3333, 0.3748], ["C", 0.6667, 0.6667, 0.3748], ["C", 0.8333, 0.0, 0.3748], ["C", 0.6667, 0.1667, 0.3748], ["C", 0.8333, 0.5, 0.3748], ["C", 0.0, 0.8333, 0.3748], ["C", 0.0, 0.3333, 0.3748], ["H", 0.1667, 0.6667, 0.3508], ["H", 0.3333, 0.0, 0.3508], ["H", 0.1667, 0.1667, 0.3508], ["H", 0.3333, 0.5, 0.3508], ["H", 0.5, 0.8333, 0.3508], ["H", 0.5, 0.3333, 0.3508], ["H", 0.6667, 0.6667, 0.3508], ["H", 0.8333, 0.0, 0.3508], ["H", 0.6667, 0.1667, 0.3508], ["H", 0.8333, 0.5, 0.3508], ["H", 0.0, 0.8333, 0.3508], ["H", 0.0, 0.3333, 0.3508], ["Si", 1.0, 0.4965, 0.9993], ["Si", 0.1678, 0.8305, 0.9995], ["Si", 0.9959, 0.9995, 0.9998], ["Si", 0.1685, 0.3293, 0.9988], ["Si", 0.3304, 0.6625, 0.0], ["Si", 0.3323, 0.1636, 0.0006], ["Si", 0.499, 0.4943, 0.9992], ["Si", 0.6647, 0.8354, 0.9993], ["Si", 0.5006, 0.9991, 0.9999], ["Si", 0.6614, 0.3266, 0.9986], ["Si", 0.8344, 0.6657, 0.007], ["Si", 0.8341, 0.1611, 0.9977], ["C", 0.1646, 0.6636, 0.0147], ["C", 0.3334, 0.9979, 0.0138], ["C", 0.1657, 0.1625, 0.0142], ["C", 0.3349, 0.4981, 0.0136], ["C", 0.4978, 0.8312, 0.0136], ["C", 0.4993, 0.3306, 0.0145], ["C", 0.6656, 0.6656, 0.0127], ["C", 0.8305, 0.9967, 0.015], ["C", 0.6682, 0.1653, 0.0132], ["C", 0.8302, 0.4953, 0.013], ["C", 0.0014, 0.8331, 0.0138], ["C", 0.0001, 0.3301, 0.0126], ["Si", 0.1667, 0.6659, 0.0564], ["Si", 0.3336, 0.9995, 0.0562], ["Si", 0.1663, 0.1662, 0.0562], ["Si", 0.3332, 0.499, 0.0559], ["Si", 0.4998, 0.8336, 0.0561], ["Si", 0.4993, 0.3323, 0.0564], ["Si", 0.666, 0.6668, 0.0568], ["Si", 0.8326, 0.0001, 0.0564], ["Si", 0.6669, 0.1662, 0.0558], ["Si", 0.8325, 0.4984, 0.0568], ["Si", 0.0008, 0.8339, 0.057], ["Si", 0.0004, 0.3324, 0.0555], ["C", 0.1667, 0.5, 0.0705], ["C", 0.3333, 0.8333, 0.0705], ["C", 0.1667, 1.0, 0.0705], ["C", 0.3333, 0.3333, 0.0705], ["C", 0.5, 0.6667, 0.0705], ["C", 0.5, 0.1667, 0.0705], ["C", 0.6667, 0.5, 0.0705], ["C", 0.8333, 0.8333, 0.0705], ["C", 0.6667, 1.0, 0.0705], ["C", 0.8333, 0.3333, 0.0705], ["C", 0.0, 0.6667, 0.0705], ["C", 0.0, 0.1667, 0.0705], ["Si", 0.1667, 0.5, 0.113], ["Si", 0.3333, 0.8333, 0.113], ["Si", 0.1667, 1.0, 0.113], ["Si", 0.3333, 0.3333, 0.113], ["Si", 0.5, 0.6667, 0.113], ["Si", 0.5, 0.1667, 0.113], ["Si", 0.6667, 0.5, 0.113], ["Si", 0.8333, 0.8333, 0.113], ["Si", 0.6667, 1.0, 0.113], ["Si", 0.8333, 0.3333, 0.113], ["Si", 0.0, 0.6667, 0.113], ["Si", 0.0, 0.1667, 0.113], ["C", 0.1667, 0.6667, 0.1271], ["C", 0.3333, 0.0, 0.1271], ["C", 0.1667, 0.1667, 0.1271], ["C", 0.3333, 0.5, 0.1271], ["C", 0.5, 0.8333, 0.1271], ["C", 0.5, 0.3333, 0.1271], ["C", 0.6667, 0.6667, 0.1271], ["C", 0.8333, 0.0, 0.1271], ["C", 0.6667, 0.1667, 0.1271], ["C", 0.8333, 0.5, 0.1271], ["C", 0.0, 0.8333, 0.1271], ["C", 0.0, 0.3333, 0.1271], ["Si", 0.1667, 0.6667, 0.1695], ["Si", 0.3333, 0.0, 0.1695], ["Si", 0.1667, 0.1667, 0.1695], ["Si", 0.3333, 0.5, 0.1695], ["Si", 0.5, 0.8333, 0.1695], ["Si", 0.5, 0.3333, 0.1695], ["Si", 0.6667, 0.6667, 0.1695], ["Si", 0.8333, 0.0, 0.1695], ["Si", 0.6667, 0.1667, 0.1695], ["Si", 0.8333, 0.5, 0.1695], ["Si", 0.0, 0.8333, 0.1695], ["Si", 0.0, 0.3333, 0.1695], ["C", 1.0, 0.5, 0.1835], ["C", 0.1667, 0.8333, 0.1835], ["C", 0.0, 0.0, 0.1835], ["C", 0.1667, 0.3333, 0.1835], ["C", 0.3333, 0.6667, 0.1835], ["C", 0.3333, 0.1667, 0.1835], ["C", 0.5, 0.5, 0.1835], ["C", 0.6667, 0.8333, 0.1835], ["C", 0.5, 1.0, 0.1835], ["C", 0.6667, 0.3333, 0.1835], ["C", 0.8333, 0.6667, 0.1835], ["C", 0.8333, 0.1667, 0.1835], ["Si", 1.0, 0.5, 0.226], ["Si", 0.1667, 0.8333, 0.226], ["Si", 0.0, 0.0, 0.226], ["Si", 0.1667, 0.3333, 0.226], ["Si", 0.3333, 0.6667, 0.226], ["Si", 0.3333, 0.1667, 0.226], ["Si", 0.5, 0.5, 0.226], ["Si", 0.6667, 0.8333, 0.226], ["Si", 0.5, 1.0, 0.226], ["Si", 0.6667, 0.3333, 0.226], ["Si", 0.8333, 0.6667, 0.226], ["Si", 0.8333, 0.1667, 0.226], ["C", 0.1667, 0.6667, 0.2401], ["C", 0.3333, 0.0, 0.2401], ["C", 0.1667, 0.1667, 0.2401], ["C", 0.3333, 0.5, 0.2401], ["C", 0.5, 0.8333, 0.2401], ["C", 0.5, 0.3333, 0.2401], ["C", 0.6667, 0.6667, 0.2401], ["C", 0.8333, 0.0, 0.2401], ["C", 0.6667, 0.1667, 0.2401], ["C", 0.8333, 0.5, 0.2401], ["C", 0.0, 0.8333, 0.2401], ["C", 0.0, 0.3333, 0.2401], ["H", 0.1667, 0.6667, 0.2642], ["H", 0.3333, 0.0, 0.2642], ["H", 0.1667, 0.1667, 0.2642], ["H", 0.3333, 0.5, 0.2642], ["H", 0.5, 0.8333, 0.2642], ["H", 0.5, 0.3333, 0.2642], ["H", 0.6667, 0.6667, 0.2642], ["H", 0.8333, 0.0, 0.2642], ["H", 0.6667, 0.1667, 0.2642], ["H", 0.8333, 0.5, 0.2642], ["H", 0.0, 0.8333, 0.2642], ["H", 0.0, 0.3333, 0.2642], ["Al", 0.8246, 0.8272, 0.7379], ["O", 0.2062, 0.9371, 0.7904], ["Al", 0.4346, 0.6116, 0.9021], ["O", 0.97, 0.8048, 0.7525], ["O", 0.5227, 0.1738, 0.6944], ["O", 0.2893, 0.347, 0.7001], ["Al", 0.523, 0.5463, 0.7264], ["Al", 0.036, 0.9654, 0.7829], ["O", 0.3225, 0.5981, 0.8671], ["O", 0.5019, 0.0111, 0.9624], ["O", 0.8312, 0.1372, 0.962], ["O", 0.6549, 0.5349, 0.6989], ["O", 0.8746, 0.5078, 0.7622], ["O", 0.9784, 0.994, 0.9642], ["O", 0.5402, 0.9127, 0.8611], ["Al", 0.5774, 0.3656, 0.8301], ["O", 0.062, 0.3356, 0.8417], ["O", 0.5242, 0.159, 0.8461], ["Al", 0.652, 0.1442, 0.6721], ["O", 0.78, 0.1347, 0.8525], ["O", 0.2277, 0.1614, 0.9099], ["Al", 0.3124, 0.2312, 0.7248], ["O", 0.1026, 0.1329, 0.807], ["O", 0.3094, 0.6464, 0.6509], ["O", 0.8007, 0.5831, 0.9203], ["O", 0.2687, 0.8593, 0.8623], ["O", 0.4277, 0.2649, 0.8038], ["Al", 0.6686, 0.6788, 0.6741], ["Al", 0.6011, 0.0401, 0.7612], ["Al", 0.6167, 0.4934, 0.9313], ["O", 0.1167, 0.6496, 0.9071], ["Al", 0.8522, 0.5323, 0.802], ["O", 0.6006, 0.7582, 0.8079], ["O", 0.7095, 0.3406, 0.6529], ["Al", 0.7912, 0.7279, 0.8946], ["Al", 0.7405, 0.7382, 0.8246], ["O", 0.9706, 0.1288, 0.8804], ["O", 0.1862, 0.3381, 0.6515], ["Al", 0.8272, 0.9977, 0.6766], ["O", 0.4935, 0.3146, 0.9179], ["O", 0.3674, 0.5471, 0.7485], ["O", 0.2205, 0.0754, 0.7025], ["Al", 0.6781, 0.1736, 0.8279], ["Al", 0.6072, 0.3519, 0.7076], ["O", 0.0366, 0.6676, 0.814], ["O", 0.4974, 0.0266, 0.6495], ["O", 0.6528, 0.6846, 0.7513], ["O", 0.3551, 0.759, 0.7991], ["O", 0.6962, 0.836, 0.6506], ["O", 0.8093, 0.6415, 0.6526], ["O", 0.9989, 0.506, 0.9631], ["O", 0.4922, 0.3616, 0.7353], ["O", 0.8917, 0.3949, 0.8858], ["Al", 0.4448, 0.0133, 0.8709], ["O", 0.2998, 0.1468, 0.6513], ["O", 0.5358, 0.8634, 0.7466], ["O", 0.2441, 0.175, 0.7615], ["O", 0.7055, 0.9814, 0.9127], ["Al", 0.3819, 0.3182, 0.8856], ["O", 0.4108, 0.763, 0.9113], ["O", 0.6458, 0.317, 0.962], ["Al", 0.1965, 0.7604, 0.7904], ["O", 0.0092, 0.5335, 0.652], ["Al", 0.9253, 0.5603, 0.8978], ["Al", 0.1975, 0.5286, 0.7377], ["Ga", 0.1599, 0.6615, 0.948], ["O", 0.0923, 0.995, 0.8607], ["O", 0.1575, 0.6659, 0.7548], ["Al", 0.8622, 0.5215, 0.6747], ["O", 0.7897, 0.3807, 0.7074], ["Ga", 0.5134, 0.8586, 0.8221], ["O", 0.3195, 0.6622, 0.9637], ["O", 0.7989, 0.8361, 0.6994], ["O", 0.6083, 0.6385, 0.9089], ["O", 0.2624, 0.2928, 0.855], ["O", 0.9149, 0.0033, 0.7575], ["O", 0.3454, 0.1708, 0.9633], ["O", 0.3092, 0.4577, 0.8053], ["O", 0.1664, 0.8243, 0.9632], ["O", 0.0083, 0.6482, 0.7005], ["O", 0.4817, 0.0505, 0.9096], ["Al", 0.27, 0.7201, 0.8835], ["O", 0.9794, 0.1368, 0.7004], ["Al", 0.3215, 0.5051, 0.675], ["Ga", 0.0457, 0.8185, 0.8431], ["O", 0.7424, 0.3509, 0.8157], ["Al", 0.5358, 0.9295, 0.9302], ["Al", 0.3031, 0.2955, 0.9403], ["O", 0.6618, 0.0009, 0.6941], ["Al", 0.3593, 0.1095, 0.7797], ["O", 0.9974, 0.0319, 0.6523], ["Al", 0.7328, 0.9721, 0.874], ["Al", 0.5025, 0.8399, 0.7061], ["Al", 0.085, 0.1553, 0.8458], ["Al", 0.4957, 0.1722, 0.941], ["O", 0.3417, 0.8462, 0.6967], ["O", 0.5355, 0.4198, 0.8628], ["O", 0.7772, 0.1701, 0.7481], ["O", 0.9235, 0.8457, 0.8128], ["Al", 0.1836, 0.6858, 0.6771], ["O", 0.7447, 0.8151, 0.8613], ["O", 0.0328, 0.3587, 0.7441], ["Ga", 0.4978, 0.7024, 0.7718], ["O", 0.1884, 0.8354, 0.6528], ["O", 0.9167, 0.6901, 0.8717], ["Ga", 0.3355, 0.0149, 0.6786], ["Al", 0.9344, 0.2772, 0.8702], ["Al", 0.8624, 0.3589, 0.7417], ["Al", 0.0569, 0.0336, 0.8979], ["O", 0.8065, 0.1431, 0.6518], ["O", 0.1861, 0.3213, 0.9632], ["Al", 0.1528, 0.1738, 0.6758], ["O", 0.5065, 0.486, 0.9625], ["O", 0.4807, 0.0995, 0.7575], ["Al", 0.0037, 0.6709, 0.7391], ["O", 0.3376, 0.4295, 0.9105], ["O", 0.8973, 0.8957, 0.9137], ["O", 0.4956, 0.5326, 0.6518], ["O", 0.6226, 0.0347, 0.801], ["O", 0.7119, 0.5632, 0.8155], ["Al", 0.8258, 0.9802, 0.9439], ["Al", 0.2511, 0.4477, 0.8419], ["Al", 0.2747, 0.2873, 0.7958], ["O", 0.6612, 0.8447, 0.9626], ["O", 0.206, 0.5517, 0.6991], ["O", 0.501, 0.666, 0.6975], ["Al", 0.9385, 0.1587, 0.7373]]}, "definitions": "The barrier for holes is the channel's valence edge less the insulator's, and that for electrons is the insulator's conduction edge less the channel's. By our own rule, the glass's valence edge passes over one filled level for every 20 anions, which in oxides usually puts it 0.2 to 0.7 eV under the highest, and with nitrogen can put it further. Its conduction edge passes over up to as many empty levels that are spread over fewer than ten atoms.", "notes_on_the_results": {"known_limit": "Against 12 measured cases on GaN and SiC, ten of this method's conduction edges were within about 0.8 eV, as often high as low. MgO's was about 3 eV too low, and that of an oxide of Al and Ti 1.5 eV too high. So a change in the barrier for electrons between insulators was no better than predicting none. "}, "run_times": ["r²SCAN and HSE06 on the channel's crystal (8 atoms): 8 s on 16 vCPUs (Intel Xeon).", "melt, quench and vibrations of the glass with PET-MAD, 6 runs (125 atoms): 2,882 to 3,469 s each on 4 vCPUs (AMD EPYC).", "r²SCAN relaxation of the glass in the DFT code, 6 runs (125 atoms): 82 to 259 s each on 16 vCPUs (AMD EPYC).", "levels of the glass in the DFT code, once with HSE06 and twice with dielectric-dependent PBE0, 6 runs (125 atoms): 186 to 327 s each on 16 vCPUs (AMD EPYC).", "melt and quench of the insulator on the channel with PET-MAD, 10 runs (295 atoms): 742 to 1,776 s each on 16 vCPUs (AMD EPYC, Intel Xeon).", "r²SCAN relaxation of the stack in the DFT code, 10 runs (391 atoms): 136 to 363 s each on 16 vCPUs (AMD EPYC, Intel Xeon)."]}